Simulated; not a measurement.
{"formula": "LuScO3", "space_group": "P6_3cm", "property": "quasiparticle band gap", "method": {"name": "G₀W₀ from r²SCAN with the DFT code's correction for the incomplete basis and the self-energy's off-diagonal terms, without phonons or spin–orbit coupling, but for the values that name the coupling", "program": "The DFT code, with the basis correction and the off-diagonal terms from", "known_error": "In our tests on 3 compounds of Lu, G₀W₀ from r²SCAN with the basis correction and the self-energy's diagonal alone was 0.5 eV (8%) wider than the one measured band gap, of 5.79 eV. It lay from 0 to 0.12 eV below the 2 measured optical gaps, which excitons can lower, and differed from them by 4% in the median. Spin–orbit coupling was included in 2 of those tests. This record also has the off-diagonal terms, which usually narrow the gaps of Lu's oxides. With them and with spin–orbit coupling, in one compound of Lu, G₀W₀ from r²SCAN was 0.1 eV (1%) wider than the one measured band gap, of 5.79 eV."}, "notes": ["For the gap with spin–orbit coupling, each band edge is moved as the coupling moves it in r²SCAN.", "r²SCAN puts lutetium's filled 4f level too high, so the change that the coupling makes there may be far too large.", "Excitons absorb light below this gap: by some tens of meV in a covalent semiconductor, by up to several tenths of an eV in an oxide, and by 1 to 4 eV where molecular ions or separate groups, such as NO₂⁻ or VO₄³⁻, hold them.", "Coordinates of k are in the reciprocal axes of the conventional cell."], "values": {"band_gap_eV": 5.53, "gap_type": "direct, or nearly so", "valence_top_at": "Γ", "conduction_bottom_at": "Γ", "least_direct_gap_eV": 5.53, "numerical_error_eV": 0.25, "quasiparticle_weight_at_valence_top": 0.78, "quasiparticle_weight_at_conduction_bottom": 0.81, "gap_between_the_same_states_in_r²SCAN_eV": 3.37, "gap_between_the_same_states_with_bare_exchange_eV": 15.9, "band_gap_with_spin_orbit_eV": 5.38, "least_direct_gap_with_spin_orbit_eV": 5.38}, "structure": {"cell": {"a": 6.082, "c": 12.086}, "sites": [["Lu", "2a", 0, 0, 0], ["Lu", "4b", "1/3", "2/3", 0.0393], ["Sc", "6c", 0.3336, 0, 0.2729], ["O", "2a", 0, 0, 0.3013], ["O", "4b", "1/3", "2/3", 0.2504], ["O", "6c", 0.3055, 0, 0.1037], ["O", "6c", 0.3623, 0, 0.4405]], "relaxed_in": "r²SCAN", "starting_structure": "a calculated one from the Materials Project"}, "ground_state": {"method": "r²SCAN", "program": "dft", "energy_above_hull_meV_per_atom": 45, "band_gap_eV": 3.37, "magnetic_order": "none"}, "notes_on_the_results": {"notes": ["Other k-points, in another valley or along a flat band, lie so near an edge in energy that whether the gap is direct is too close to tell. Taken at face value, the valence band is 0.08 eV lower at a point near k = (0.14, 0.14, 0) than at Γ, and the conduction band is about as high at A as at Γ.", "On 18 k-points, with the screening and the empty bands cut off at 100 eV, G₀W₀'s gap is an unconverged 5.60 eV between the two states that form the edges with the basis correction, but before the bands mix. Extrapolating the mesh, from 4 and 18 points, changes that by 0.00 eV. The DFT code's own correction for the incomplete basis, taken from two further runs on that finer mesh, one without it and one with it and with the program's own choice of bands and screening cutoff, changes it by +0.27 eV. The self-energy's off-diagonal terms, which let the bands mix, are from one more run on that mesh, and change the gap by −0.34 eV. The numerical error is about ±0.25 eV, mostly from the basis. The basis's share of that error isn't measured for this crystal, but is taken as 40% of the correction, and at least 0.25 eV. That of the mixing isn't estimated, and is left out.", "Where r²SCAN mixes Lu's filled 4f levels into the valence top, the off-diagonal terms can undo part of that and raise the top, though no second code has checked by how much.", "The weights Z, the gaps between the same states and any remark on the bands' order are for the states before they mix.", "The compact f levels of Lu converge very slowly with the basis in GW, so where they form a band edge, the gap rests on the DFT code's correction for that basis, and may be off by a few tenths of an eV. Its accuracy isn't established for Lu, where the error may be larger.", "The quasiparticle equation is linearised, but for the off-diagonal terms' effect, which is the difference between its roots with and without them. The weights Z are from the runs without the basis correction.", "The DFT code gives the quasiparticle levels and their correction for the basis, and our own scripts extrapolate them in k-points and interpolate them onto a denser mesh of k-points."]}, "run_times": {"this_property": ["G₀W₀@r²SCAN quasiparticle energies with their ground state (30 atoms, 4 k-points, 1,041 bands, 100 eV screening cutoff): 49 s on 4 vCPUs (Intel Xeon).", "G₀W₀@r²SCAN quasiparticle energies with their ground state (30 atoms, 18 k-points, 1,041 bands, 100 eV screening cutoff): 4.2 min on 16 vCPUs (AMD EPYC).", "r²SCAN single point with band energies (30 atoms, 32 k-points, bands at 4 k-points): 13 s on 4 vCPUs (AMD EPYC 9R45).", "G₀W₀@r²SCAN quasiparticle energies without the basis correction, with their ground state (30 atoms, 18 k-points, 1,041 bands, 100 eV screening cutoff): 6.2 min on 4 vCPUs (Intel Xeon).", "G₀W₀@r²SCAN quasiparticle energies with the basis correction, with their ground state (30 atoms, 18 k-points, 790 bands, 101 eV screening cutoff): 6.7 min on 4 vCPUs (Intel Xeon).", "G₀W₀@r²SCAN quasiparticle energies with the basis correction and off-diagonal terms, with their ground state (30 atoms, 18 k-points, 790 bands, 101 eV screening cutoff): 15 min on 4 vCPUs (Intel Xeon).", "r²SCAN+SOC single point with band energies (30 atoms, 32 k-points, with a search for the band edges over many further k-points): 56 s on 16 vCPUs (AMD EPYC).", "Together these used 3.3 vCPU-hours."]}}